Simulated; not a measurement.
{"formula": "HfNb2Be9", "space_group": "R-3m", "property": "electric field gradients and quadrupole couplings", "method": {"name": "r²SCAN", "program": "dft", "known_error": "In our tests on 74 crystals, 83 quadrupole couplings of various elements lay typically 10% from the measured ones, and within 25% four times in five, though small ones can be far off."}, "notes": ["The gradients are for atoms at rest. Vzz is the tensor's principal value of largest size. A coupling is the size of eQVzz/h, for the isotope's tabulated quadrupole moment Q (Stone, IAEA, INDC(NDS)-0833, 2021). A site's number counts its element's sites in the structure's order.", "Spin–orbit coupling is left out, which can move the gradients at and beside Hf. In our tests it moved some heavy elements' by next to nothing, and Bi's in Bi₂Se₃ by over half."], "values": {"sites": {"Hf": {"Vzz_1e21_V_per_m2": -8.93, "asymmetry": 0.0, "isotope": "177Hf", "quadrupole_coupling_size_MHz": 727, "highest_NQR_line_MHz": 156}, "Nb": {"Vzz_1e21_V_per_m2": 4.29, "asymmetry": 0.0, "Vzz_axis": "along c", "isotope": "93Nb", "quadrupole_coupling_size_MHz": 33.2, "highest_NQR_line_MHz": 5.53}, "Be1": {"Vzz_1e21_V_per_m2": 0.37, "asymmetry": 0.0, "isotope": "9Be", "quadrupole_coupling_size_MHz": 0.467, "highest_NQR_line_MHz": 0.234}, "Be2": {"Vzz_1e21_V_per_m2": -0.19, "asymmetry": 0.0, "isotope": "9Be", "quadrupole_coupling_size_MHz": 0.237, "highest_NQR_line_MHz": 0.118}, "Be3": {"Vzz_1e21_V_per_m2": 0.21, "asymmetry": 0.3, "isotope": "9Be", "quadrupole_coupling_size_MHz": 0.272, "highest_NQR_line_MHz": 0.138}}}, "structure": {"cell": {"a": 4.595, "c": 21.372}, "sites": [["Hf", "3a", 0, 0, 0], ["Nb", "6c", 0, 0, 0.1424], ["Be", "3b", 0, 0, 0.5], ["Be", "6c", 0, 0, 0.335], ["Be", "18h", 0.1636, 0.8364, 0.2509]], "relaxed_in": "r²SCAN", "starting_structure": "a calculated one from the Open Quantum Materials Database"}, "ground_state": {"method": "r²SCAN", "program": "dft", "energy_above_hull_meV_per_atom": 0, "magnetic_order": "none"}, "notes_on_the_results": {"notes": ["By Löwdin's projections, Nb's d orbitals hold 4.10 electrons, and dxy + dx²−y² − (dxz + dyz)/2 − dz² is +0.07, with z along the axis of Vzz. These counts move charge from anions to cations, so they compare only between sites with like neighbours, and to about 0.03 electron. A positive imbalance makes Vzz more positive, but uneven p orbitals, which aren't counted, often outweigh it.", "At Hf, Be1, Be2 and Be3, a coarser mesh of k-points may change the gradient by up to a quarter, or by 0.04 × 10²¹ V/m² where it is small."]}, "run_times": {"this_property": ["r²SCAN single point with electric field gradients (12 atoms, 1,372 k-points): 8 s on 16 vCPUs (Intel Xeon).", "r²SCAN single point with electric field gradients (12 atoms, 864 k-points): 20 s on 4 vCPUs (Intel Xeon).", "r²SCAN single point (12 atoms, 864 k-points): 20 s on 4 vCPUs (Intel Xeon).", "Together these used 4.8 vCPU-minutes."]}}